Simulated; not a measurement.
{"formula": "La3IrSb", "space_group": "Pnma", "property": "Bader charges", "method": {"name": "r²SCAN+rVV10, with Bader's analysis of the density", "program": "our DFT code", "known_error": "In our tests on over 100 crystals, our DFT code's and VASP's mean charges of an element differed by 0.01 e in the median, and by about 0.3 e at most, in perchlorates, where our DFT code's match a calculation with all the electrons."}, "notes": ["Sites are numbered by element in the order of the structure's list, and are given only where an element's atoms differ by 0.05 e or more.", "A Bader charge is not an oxidation state: in a salt it's usually smaller, and in an alloy it also counts how the atoms share the space.", "Our own script averages the atoms' charges, and gives any maximum of the density on a bond between two like atoms of a non-metal or metalloid to those atoms.", "Electrons between the atoms, as in an electride, count as an atom's unless the density has a maximum there.", "The values leave out spin–orbit coupling."], "caution": "The crystal's structure or ground state is in some doubt; see the notes after the results.", "structure": {"cell": {"a": 8.498, "b": 4.387, "c": 16.625}, "sites": [["La", "4c", 0.0123, 0.25, 0.0974], ["La", "4c", 0.156, 0.25, 0.7032], ["La", "4c", 0.3494, 0.25, 0.9544], ["Ir", "4c", 0.2788, 0.25, 0.5435], ["Sb", "4c", 0.1366, 0.25, 0.2988]], "relaxed_in": "r²SCAN+rVV10", "starting_structure": "a calculated one from the Alexandria database"}, "values": {"mean_charges_e": {"La": 1.29, "Ir": -2.14, "Sb": -1.72}, "charges_of_unlike_sites_e": {"La1": 1.27, "La2": 1.36, "La3": 1.23}, "mean_basin_volumes_Å3": {"La": 25.8, "Ir": 35.1, "Sb": 42.4}}, "ground_state": {"method": "r²SCAN+rVV10", "program": "our DFT code", "energy_above_hull_meV_per_atom": 32, "magnetic_order": "ferromagnetic", "kind_of_order_is_decided_in_this_method": false}, "notes_on_the_results": {"notes": ["The remaining notes are on the crystal's structure and ground state.", "Started from a learned potential's guess instead, DFT relaxes the crystal into another form, with space group Pnma and 30.37 Å³ per atom, which is 32 meV per atom lower.", "The crystal lies 32 meV per atom above another structure of this formula, one built by analogy with a form of La₃IrBi, in space group Pnma too but with its atoms arranged differently.", "The magnetic order is undecided, since a rougher run with opposed spins, which are slight within the atomic spheres, ended near or below parallel spins and wasn't followed up. DFT often gives a metal weak moments that the real one lacks, so this one's may not be real."]}, "run_times": {"this_property": ["Our DFT code, r²SCAN+rVV10 single point with Bader charges (20 atoms, 144 k-points, spin-polarised): 3.1 min on 16 vCPUs (Intel Xeon)."]}}